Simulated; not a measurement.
{"formula": "RbZn4As3", "space_group": "P4/mmm", "property": "orbital make-up of the electronic states", "method": {"name": "r²SCAN, with Löwdin's projections of the states", "program": "our DFT code", "known_error": "In our tests on 61 crystals, our DFT code and VASP agreed within 0.05 eV on a centre and 1 point on a share nine times in ten, but another choice of orbitals often changes a share by 10 to 60% of itself, and typically moves a centre by 0.1 eV, or by 0.3 for an early metal's d and 0.7 for a metal's p."}, "notes": ["Our DFT code projects the states on free atoms' orbitals, made orthogonal by Löwdin's method, and our own script averages over energy, so counts and shares are approximate.", "A shell's centre is the mean energy of the middle 80% of its filled states, over all its element's atoms, and its marks are the means around their 10% and 90% points. Its count includes its share of the bonds, so a formally empty shell has one too.", "In our tests against measurement (in arXiv:1505.05245 and arXiv:2007.11150), r²SCAN put the d states of Zn and Cd 1.6 to 3.2 eV too high.", "Energies are from the valence-band top, and states are counted down to −17 eV. A shell may have gaps between its marks, so its centre is a mean and needn't be a level. Weight in a distant band can pull a mark far out, and the centre too.", "The shares of the highest filled and the lowest empty state are means over any states that are degenerate with them. Those within 0.3 eV can differ, since a flatter band nearby can outweigh that state.", "These states are calculated without spin–orbit coupling, which would split Rb 4p."], "caution": "Some of these results are doubtful; see the notes after them.", "values": {"filled_shells": {"Rb 4p": {"electrons_per_atom": 6.0, "centre_eV": -12.04, "lower_mark_eV": -12.3, "upper_mark_eV": -11.7}, "Zn 3d": {"electrons_per_atom": 10.0, "centre_eV": -7.52, "lower_mark_eV": -7.8, "upper_mark_eV": -7.2}, "As 4s": {"electrons_per_atom": 1.8, "centre_eV": -10.88, "lower_mark_eV": -12.3, "upper_mark_eV": -5.2}, "As 4p": {"electrons_per_atom": 4.7, "centre_eV": -2.82, "lower_mark_eV": -6.2, "upper_mark_eV": -0.9}}, "shares_within_0.3_eV_of_the_valence_band_top_percent": {"As 4p": 92, "Zn 3d": 5, "the rest": 3}, "shares_within_0.3_eV_of_the_conduction_band_bottom_percent": {"As 4p": 4, "Zn 3d": 1, "the rest": 95}, "shares_of_the_highest_filled_state_percent": {"As 4p": 93, "Zn 3d": 5, "the rest": 2}, "shares_of_the_lowest_empty_state_percent": {"Zn 3d": 1, "the rest": 99}}, "structure": {"cell": {"a": 4.147, "c": 10.429}, "sites": [["Rb", "1a", 0, 0, 0], ["Zn", "4i", 0, 0.5, 0.3426], ["As", "1b", 0, 0, 0.5], ["As", "2h", 0.5, 0.5, 0.2109]], "relaxed_in": "r²SCAN", "starting_structure": "a measured one from the Crystallography Open Database"}, "ground_state": {"method": "r²SCAN", "program": "our DFT code", "energy_above_hull_meV_per_atom": 0, "magnetic_order": "none"}, "notes_on_the_results": {"notes": ["The highest energy at which Rb 4p holds most of the states is −11.82 eV, with no empty range between that and the next filled states.", "The rest of the states lies in shells that aren't named, such as most elements' outer s, or in no orbital, as between the atoms. At the conduction-band bottom it is so large that the named shells are a poor description. Most metals' empty p shells aren't projected on, so their neighbours' counts and shares take in part of that weight.", "The remaining notes are on the crystal's structure and ground state.", "Learned potentials relaxed some other structures of this formula and put them higher, and DFT didn't calculate them, so one may still be lower.", "In r²SCAN, a gap as narrow as this crystal's is often half the real one, or less."]}, "run_times": {"this_property": ["Our DFT code, r²SCAN single point with density of states (8 atoms, 147 k-points, 1,176-point k-mesh for the density of states): 12 s on 16 vCPUs (AMD EPYC)."]}}